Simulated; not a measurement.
{"conductor": "Rh (fcc)", "space_group": "Fm-3m (225)", "shape": "a free-standing (100) film", "atoms_in_the_bare_cut's_repeat": "Rh6", "cover_on_the_upper_face": "O", "nominal_thickness_nm_at_r²SCAN's_lattice": 1.14, "series": ["The (100) films of Rh (fcc), with O on the upper face", "Covers on the 1.14 nm (100) film of Rh (fcc)"], "about": "The ballistic conductance counts the channels that are open along the current, with the atoms at rest. It's the most that this perfect periodic structure could pass, with ideal contacts, and isn't a resistivity: a real line conducts far less once it's longer than a mean free path, and roughness can scatter its surface's states most.", "method": "Plane-wave PAW DFT in VASP, in r²SCAN, PBEsol and RPBE, at 450 eV, with the datasets O and Rh_pv, about 13 Å of vacuum and no dipole correction. The structure is r²SCAN's, and in PBEsol and RPBE it's scaled evenly to that method's own bulk volume, without being relaxed again. The self-consistent run, which gives the work function, has a Gaussian smearing of 0.06 eV, and k-points that span 60 Å or more. In its fixed potential we took the bands and their slopes at 702 k-points in r²SCAN, on a mesh that is 3 times as fine near the Fermi level. Our own script then continued each level linearly across its cell of that mesh, found the chemical potential at 300 K, and averaged the number of open channels over the electrons' energies. The bulk's values are calculated likewise, along the same direction. The nominal thickness is that of a layer that holds the conductor's atoms at the bulk's mean volume for an atom. The adsorption energy is over the bare film and half of a molecule of O2, at 0 K and with no zero-point energy, so a negative one binds. 1 fΩ m² is 10⁻¹⁵ Ω m², and one quantum is 77.5 µS.", "structure_found_by": "It's a flat cut through the crystal. It keeps r²SCAN's bulk lattice along its plane, in the shortest repeat. PBEsol relaxed all its atoms, both as cut and from a shaken start with no symmetry. The shaken one ended no lower, to within 4 meV, so r²SCAN then relaxed the other. Longer repeats and other packings weren't searched, so it needn't be the lowest form, and a real film might reconstruct or break up. One O atom in each 2 of those repeats was then set on the upper face at 6 places in turn, and the whole film was shaken and relaxed in PBEsol. Those ended up to 1.00 eV apart, and r²SCAN relaxed the lowest, in any symmetry that it nearly had and that cost it no energy. It did the same for the next that was over 0.02 eV higher, and this is the lower of the two. Other coverages, other orders and starts beneath the face weren't tried. The cover has one atom in every 2 repeats of the bare film, or 6.9 per nm². It's perfectly ordered, so it changes the bands but scatters nothing. Its atoms lie 3.8 Å apart, in rows that are 3.8 Å apart and run at 45° to [011] and 0° to [001]. r²SCAN's relaxation has 0.1 eV of smearing, and k-points that span 40 Å or more. With those it also tried a start with parallel moments and one with mixed signs. No moment of 0.1 μB stayed that lowers the cell by 3 meV, so the final runs start with no spin.", "tests": "Our sums gave free electrons' exact conductance within 1% in one, two and three dimensions, but they can miscount at a node or a small gap, usually upwards, unless the mesh there is very fine. Several metals' bulk conductances are within about 1% of those that a second code, our DFT code, gave by another method, and CoSi's and CuAl2's within 3%. A finer mesh moved most tested bulks' by at most about 1%. In seven films, of Cu, Ru, Mo, NiAl, MoP, CoSi and NbAs, a cutoff of 600 eV, 5 Å more vacuum, denser k-points or a finer mesh for the bands moved r²SCAN's conductance by at most 1.1%, its excess energy by 0.4% and its work function by 0.03 eV (0.7%). ", "lab_check": "The conductance hasn't been checked against measurements. The work functions missed our check, on 24 clean faces of ten elements, in films of 1.5 nm or more, against Derry, Kern and Worth's recommended values (as arXiv:1902.07811 quotes them). On average r²SCAN's were 0.28 eV (5.9%) off, PBEsol's 0.20 eV (4.2%) and RPBE's 0.41 eV (8.7%), mostly too low, where our mark was 5%. Their changes between faces were 38 to 43% off, against a mark of 35%, though about 89% had the right sign.", "results": {"r²SCAN": {"ballistic_conductance_along": {"[011]": {"in_quanta_of_2e2_over_h_per_nm_of_width": 18.9, "per_area_of_the_cross_section_per_fOhm_m2": 1.28, "the_bulk's_per_fOhm_m2": 2.31, "over_the_bulk's": 0.554, "over_the_bare_film's": 0.707, "quanta_with_the_chemical_potential_shifted_by_eV": {"-0.2": 20.0, "-0.1": 19.4, "+0.1": 19.2, "+0.2": 19.6}, "conductivity_over_the_bulk's_if_all_states_had_one_lifetime": 0.355}, "[001]": {"in_quanta_of_2e2_over_h_per_nm_of_width": 21.2, "per_area_of_the_cross_section_per_fOhm_m2": 1.44, "the_bulk's_per_fOhm_m2": 2.38, "over_the_bulk's": 0.605, "over_the_bare_film's": 0.757, "quanta_with_the_chemical_potential_shifted_by_eV": {"-0.2": 21.2, "-0.1": 21.1, "+0.1": 21.2, "+0.2": 21.5}, "conductivity_over_the_bulk's_if_all_states_had_one_lifetime": 0.355}}, "density_of_states_at_the_chemical_potential_per_eV_and_atom_of_the_conductor": 1.42, "the_bulk's_density_of_states": 1.23, "mean_of_the_two_faces'_work_functions_eV": 5.46, "adsorption_energy_eV_per_atom": -1.96}, "PBEsol": {"lengths_scaled_by": 0.9935, "ballistic_conductance_along": {"[011]": {"in_quanta_of_2e2_over_h_per_nm_of_width": 19.3, "per_area_of_the_cross_section_per_fOhm_m2": 1.32, "the_bulk's_per_fOhm_m2": 2.33, "over_the_bulk's": 0.568, "over_the_bare_film's": 0.722, "quanta_with_the_chemical_potential_shifted_by_eV": {"-0.2": 20.0, "-0.1": 19.4, "+0.1": 19.6, "+0.2": 19.9}, "conductivity_over_the_bulk's_if_all_states_had_one_lifetime": 0.361}, "[001]": {"in_quanta_of_2e2_over_h_per_nm_of_width": 21.3, "per_area_of_the_cross_section_per_fOhm_m2": 1.46, "the_bulk's_per_fOhm_m2": 2.39, "over_the_bulk's": 0.609, "over_the_bare_film's": 0.761, "quanta_with_the_chemical_potential_shifted_by_eV": {"-0.2": 21.2, "-0.1": 20.8, "+0.1": 21.5, "+0.2": 21.9}, "conductivity_over_the_bulk's_if_all_states_had_one_lifetime": 0.361}}, "density_of_states_at_the_chemical_potential_per_eV_and_atom_of_the_conductor": 1.46, "the_bulk's_density_of_states": 1.24, "mean_of_the_two_faces'_work_functions_eV": 5.47, "adsorption_energy_eV_per_atom": -2.07}, "RPBE": {"lengths_scaled_by": 1.0128, "ballistic_conductance_along": {"[011]": {"in_quanta_of_2e2_over_h_per_nm_of_width": 18.9, "per_area_of_the_cross_section_per_fOhm_m2": 1.27, "the_bulk's_per_fOhm_m2": 2.26, "over_the_bulk's": 0.56, "over_the_bare_film's": 0.717, "quanta_with_the_chemical_potential_shifted_by_eV": {"-0.2": 19.8, "-0.1": 19.2, "+0.1": 19.2, "+0.2": 19.9}, "conductivity_over_the_bulk's_if_all_states_had_one_lifetime": 0.354}, "[001]": {"in_quanta_of_2e2_over_h_per_nm_of_width": 21.0, "per_area_of_the_cross_section_per_fOhm_m2": 1.41, "the_bulk's_per_fOhm_m2": 2.33, "over_the_bulk's": 0.604, "over_the_bare_film's": 0.76, "quanta_with_the_chemical_potential_shifted_by_eV": {"-0.2": 21.0, "-0.1": 20.7, "+0.1": 21.2, "+0.2": 21.7}, "conductivity_over_the_bulk's_if_all_states_had_one_lifetime": 0.354}}, "density_of_states_at_the_chemical_potential_per_eV_and_atom_of_the_conductor": 1.61, "the_bulk's_density_of_states": 1.38, "mean_of_the_two_faces'_work_functions_eV": 5.24, "adsorption_energy_eV_per_atom": -1.48}}, "agreement_on_the_conductance_per_area": {"[011]": {"range_across_methods_as_percent_of_their_mean": 4, "it_is": "below the bulk's in every method"}, "[001]": {"range_across_methods_as_percent_of_their_mean": 4, "it_is": "below the bulk's in every method"}}, "inside_the_film": {"about": "In r²SCAN. The shares of the conductance along [011] weigh each state by its projections on the atoms' spheres, which favour d orbitals.", "layers": 6, "spacings_of_the_top_layers_in_the_bulk_and_here_A": [[1.902, 1.912], [1.902, 1.888], [1.902, 1.917]], "the_cover": {"atoms_per_nm2": 6.9, "height_over_the_conductor's_highest_atom_A": 1.01, "bonds_within_1.25_times_its_shortest_A": {"Rh": [2.15, 2.15, 2.15, 2.15]}, "percent_of_the_conductance": 1.5}, "percent_of_the_conductance_by_layer_from_the_top": [["Rh2", 15.8], ["Rh2", 18.4], ["Rh2", 16.3], ["Rh2", 13.9], ["Rh2", 16.9], ["Rh2", 17.3]]}, "structure_in_r²SCAN": {"repeat_A": [[2.6902, 2.6902, 0.0], [-2.6902, 2.6902, 0.0]], "currents'_directions": {"[011]": [1.0, 0.0, 0.0], "[001]": [0.707, 0.707, 0.0]}, "atoms_A": [["Rh", 1.346, 1.346, 7.515], ["Rh", 0.001, 0.001, 9.342], ["Rh", 1.346, 1.346, 11.243], ["Rh", 0.001, 0.001, 13.163], ["Rh", 1.346, 1.346, 15.087], ["Rh", 0.001, 0.001, 16.962], ["Rh", 1.346, 4.036, 7.528], ["Rh", 0.001, 2.691, 9.342], ["Rh", 1.346, 4.036, 11.249], ["Rh", 0.001, 2.691, 13.163], ["Rh", 1.346, 4.036, 15.014], ["Rh", 0.001, 2.691, 16.962], ["O", 1.346, 1.346, 17.972]]}, "run_times": ["r²SCAN relaxation of a bulk crystal, in VASP, 2 runs (1 atoms): 15 to 30 s each on 16 vCPUs (AMD EPYC).", "r²SCAN bands of a bulk crystal, in VASP (1 atoms): 231 s on 16 vCPUs (Intel Xeon).", "PBEsol relaxation of a bulk crystal, in VASP, 2 runs (1 atoms): 5 to 12 s each on 16 vCPUs (AMD EPYC).", "PBEsol bands of a bulk crystal, in VASP (1 atoms): 99 s on 16 vCPUs (AMD EPYC).", "RPBE relaxation of a bulk crystal, in VASP, 2 runs (1 atoms): 14 to 16 s each on 16 vCPUs (AMD EPYC).", "RPBE bands of a bulk crystal, in VASP (1 atoms): 103 s on 16 vCPUs (AMD EPYC).", "PBEsol relaxation of a film, in VASP, 10 runs (6 to 13 atoms): 50 to 1,967 s each on 16 vCPUs (AMD EPYC, Intel Xeon).", "r²SCAN relaxation of a film, in VASP, 3 runs (6 to 13 atoms): 317 to 1,703 s each on 16 vCPUs (AMD EPYC, Intel Xeon).", "r²SCAN single point of a film, in VASP, 7 runs (6 to 13 atoms): 130 to 1,861 s each on 16 vCPUs (AMD EPYC, Intel Xeon).", "r²SCAN bands of a film, in VASP, 2 runs (6 to 13 atoms): 3,033 to 7,624 s each on 16 vCPUs (AMD EPYC).", "r²SCAN single point of a bulk crystal, in VASP (1 atoms): 55 s on 16 vCPUs (AMD EPYC).", "PBEsol bands of a film, in VASP, 2 runs (6 to 13 atoms): 948 to 2,507 s each on 16 vCPUs (AMD EPYC, Intel Xeon).", "PBEsol single point of a bulk crystal, in VASP (1 atoms): 31 s on 16 vCPUs (AMD EPYC).", "RPBE bands of a film, in VASP, 2 runs (6 to 13 atoms): 751 to 3,121 s each on 16 vCPUs (AMD EPYC).", "RPBE single point of a bulk crystal, in VASP (1 atoms): 21 s on 16 vCPUs (AMD EPYC).", "r²SCAN relaxation of a molecule, in VASP, 2 runs (2 atoms): 24 to 63 s each on 16 vCPUs (AMD EPYC).", "r²SCAN single point of a molecule, in VASP (2 atoms): 34 s on 16 vCPUs (AMD EPYC).", "PBEsol single point of a film, in VASP (6 atoms): 73 s on 16 vCPUs (AMD EPYC).", "PBEsol relaxation of a molecule, in VASP, 2 runs (2 atoms): 14 to 30 s each on 16 vCPUs (AMD EPYC).", "PBEsol single point of a molecule, in VASP (2 atoms): 14 s on 16 vCPUs (AMD EPYC).", "RPBE single point of a film, in VASP (6 atoms): 78 s on 16 vCPUs (AMD EPYC).", "RPBE relaxation of a molecule, in VASP, 2 runs (2 atoms): 17 to 28 s each on 16 vCPUs (AMD EPYC).", "RPBE single point of a molecule, in VASP (2 atoms): 13 s on 16 vCPUs (AMD EPYC)."]}